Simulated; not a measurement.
{"formula": "YNbO4", "space_group": "C2/m", "property": "point defect", "of": {"defect": "O vacancy", "site": ["O", "4i", 0.1329, 0, 0.9693]}, "method": {"name": "HSE06 supercell at one k-point, with the atoms held where r²SCAN left them after a search in PBEsol, and corrected for its size", "program": "VASP 6.6.1, with our DFT code for the band gap and the permittivities, and pydefect 0.10.1 for the correction", "known_error": "Seven anion vacancies' levels were 0.5 eV from measured ones on average."}, "notes": ["Each charge's spin was chosen at a k-point that splits degenerate levels, and in PBEsol unless another came close there, so a higher one may be the true one.", "In such a compound of Nb, HSE06's gap may be too wide as well as too narrow, and the levels' depths err with it.", "The remaining notes are on the crystal's structure and ground state.", "In a wide-gap oxide of Ti, V, Nb, Ta, Mo or W, the gap in r²SCAN is typically 0 to 15% below the measured edge of absorption, by our tests."], "caution": "Some of these results are doubtful; see the notes after them.", "structure": {"cell": {"a": 13.476, "b": 3.975, "c": 7.14, "beta": 106.32}, "sites": [["Y", "4i", 0.1956, 0, 0.2866], ["Nb", "4i", 0.0974, 0, 0.7049], ["O", "4i", 0.0486, 0, 0.3682], ["O", "4i", 0.1329, 0, 0.9693], ["O", "4i", 0.2398, 0, 0.6391], ["O", "4i", 0.3778, 0, 0.3107]], "relaxed_in": "r²SCAN", "starting_structure": "a calculated one from the Open Quantum Materials Database"}, "values": {"host_band_gap_eV": 4.87, "stable_charges": [2, 0], "further_charges_may_be_stable": true, "transition_levels": [{"charges": "+2/0", "above_valence_band_eV": 4.14, "below_conduction_band_eV": 0.72}]}, "ground_state": {"method": "r²SCAN", "program": "our DFT code", "energy_above_hull_meV_per_atom": 116, "magnetic_order": "none"}, "notes_on_the_results": {"notes": ["By its imaginary polar vibration the perfect crystal would distort at 0 K, and these numbers are for the undistorted form.", "Charges from +2 to 0 were calculated, in a supercell of 72 atoms whose images lie 10.2 Å apart. There, at one mean-value k-point, away from Γ, VASP relaxed nine defect structures with PBEsol, and then, with r²SCAN, the best at each charge that the defect held. A relaxation stops, often at its first step in the second functional, once it is predicted to gain under 4 meV more in the first or 8 meV in the second, and that gain is counted. One that runs out of steps may have up to 50 meV left. The size correction (after Kumagai and Oba) uses a static permittivity taken as 12 to over 200 by axis. In our DFT code's perturbation theory with r²SCAN a polar vibration is imaginary, at 29i cm⁻¹, so the crystal has no static permittivity of its own, and that vibration is taken as real and very soft. Of three sites it is on the one that is lowest at a charge of +2, by 0.07 and 1.12 eV in PBEsol. Its other charges were started only there, and on another site its levels may differ. Of the four sites that O has, only three were calculated.", "VASP then ran HSE06 on three of the defect's structures and on the perfect cell, with the atoms held. Those are the states that were stable in r²SCAN or might become so, and the hybrid hasn't tested any other charge. The valence-band top is the perfect cell's highest level, moved by r²SCAN's step from its k-point to the true top, and the gap of 4.9 eV is HSE06's by our DFT code.", "As the Fermi level rises through the gap, the defect's charge goes from +2 to 0. (+2/0) lies 4.14 eV above the valence-band top and 0.72 eV below the conduction-band bottom. It takes more than one electron at once, but there the charge +1 lies 0.09 eV higher, so near that a negative U isn't shown. No negative state was found to be stable in the gap.", "Counting from the valence-band top, the study from r²SCAN's energies, in the same gap, has (+2/+1) at 4.05 eV; (+1/0) at 4.07 eV.", "At a charge of +2, its nearest Nb (at first 1.81 Å away) moves about 0.45 Å outwards, and its nearest Y (at first 2.18 Å away) moves about 0.15 Å outwards. At a charge of 0, with two unpaired electrons and 72% of the atoms' spin on one Nb, its nearest Nb (at first 1.81 Å away) moves about 0.05 Å outwards, and its nearest Y (at first 2.18 Å away) moves by under 0.05 Å on average.", "No run was made at a negative charge, since the search stops where PBEsol shows no level of the defect's own for more electrons, so such a state isn't ruled out.", "The remaining notes are on the crystal's structure and ground state.", "The crystal lies 116 meV per atom above another structure of this formula, a measured one (COD 1530910) in space group C2/c."]}, "run_times": {"this_property": ["Our DFT code, r²SCAN single point (12 atoms, 60 k-points): 14 s on 4 vCPUs (Intel Xeon).", "Our DFT code, HSE06 single point with band energies (12 atoms, 36 k-points, bands at 2 k-points): 21 s on 16 vCPUs (AMD EPYC).", "Our DFT code, r²SCAN single point with band energies (12 atoms, 108 k-points, bands at 4 k-points): 11 s on 4 vCPUs (Intel Xeon).", "Our DFT code, r²SCAN DFPT Γ-point phonons, permittivity and Born charges with their ground state (12 atoms, 60 k-points, further k-points of its own for the field's response): 20 s on 16 vCPUs (AMD EPYC).", "pydefect, finite-size charge corrections, 10 runs: 3 to 5 s each on 4 vCPUs, summing to 37 s.", "Its runs, timed or not, include those on the perfect crystal, and the semilocal search for the defect's structures."]}}